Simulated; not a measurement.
{"series": "The ions of Mo(iPrCp)₂₋ₙHₙ, in the gas", "what_changes": "the number of iPrCp ligands that H replaces, n", "about": "These values are gathered from the members' own records, and the series may have further members that aren't given here. A pair of members is compared in the methods that have both. The methods disagree on it if two put it in opposite orders, each by more than any stated margin, and it's otherwise too close to tell if one is within that margin. Signs are counted likewise. A percentage is null where the mean size is within the margin. Agreement between methods doesn't show that they're right.", "quantities": [{"quantity": "the vertical ionisation energy, in eV", "methods_and_checks": ["Single points in PySCF, in a triple-zeta basis with diffuse functions (quadruple zeta for CCSD(T)), on ωB97X-D3(BJ) structures, with a shared spin–orbit shift and, unless the value is vertical, zero-point energy. A member may never have been made. The check that follows covers only the members that are marked as within it. On 24 measured vertical ionisation energies of transition metals' compounds (d⁰ and d¹⁰ halides and oxides, metallocenes and two carbonyls), ωB97M-V is off by a mean of 0.22 eV (2.3%), which passes the limit of 5% that was set beforehand, as do its trends."], "members": [{"member": "Mo(iPrCp)2", "note": "It's within the check.", "ωB97M-V": 5.73, "PBE0-D3(BJ)": 5.65, "r²SCAN-D4": 5.71, "B2GP-PLYP-D3(BJ)": 5.78}, {"member": "Mo(iPrCp)H", "note": "The quintet of Mo(iPrCp)H lies too close to its triplet to be sure of its spin.", "ωB97M-V": 6.41, "PBE0-D3(BJ)": 6.28, "r²SCAN-D4": 6.29, "B2GP-PLYP-D3(BJ)": 6.4}, {"member": "MoH2", "ωB97M-V": 8.18, "PBE0-D3(BJ)": 8.33, "r²SCAN-D4": 8.42, "B2GP-PLYP-D3(BJ)": 8.24, "CCSD(T)": 8.27}], "agreement": {"margin": 0.05, "all methods": {"on_each_member's_sign": {"agree": 3, "disagree": 0}, "on_each_pair's_order": {"agree": 3, "disagree": 0}}, "PBE0-D3(BJ) against ωB97M-V": {"on_each_member's_sign": {"agree": 3, "disagree": 0}, "on_each_pair's_order": {"agree": 3, "disagree": 0}, "mean_difference": -0.02, "mean_absolute_difference_as_percent_of_the_mean_size": 1.8, "mean_absolute_difference_in_changes_between_members_as_percent_of_their_mean_size": 11.4}, "r²SCAN-D4 against ωB97M-V": {"on_each_member's_sign": {"agree": 3, "disagree": 0}, "on_each_pair's_order": {"agree": 3, "disagree": 0}, "mean_difference": 0.0333, "mean_absolute_difference_as_percent_of_the_mean_size": 1.9, "mean_absolute_difference_in_changes_between_members_as_percent_of_their_mean_size": 14.7}, "B2GP-PLYP-D3(BJ) against ωB97M-V": {"on_each_member's_sign": {"agree": 3, "disagree": 0}, "on_each_pair's_order": {"agree": 3, "disagree": 0}, "mean_difference": 0.0333, "mean_absolute_difference_as_percent_of_the_mean_size": 0.6, "mean_absolute_difference_in_changes_between_members_as_percent_of_their_mean_size": 2.9}}}, {"quantity": "the adiabatic ionisation energy, in eV", "methods_and_checks": ["Single points in PySCF, in a triple-zeta basis with diffuse functions (quadruple zeta for CCSD(T)), on ωB97X-D3(BJ) structures, with a shared spin–orbit shift and, unless the value is vertical, zero-point energy. A member may never have been made. Each ion has the lowest form that any start reached. Other isomers weren't searched for, and may lie lower. The check that follows covers only the members that are marked as within it. On 23 measured adiabatic ionisation energies of transition metals' compounds (small oxides, carbonyls, Cp compounds and three monofluorides), ωB97M-V is off by a mean of 0.22 eV (2.9%), which passes the limit of 5% that was set beforehand, as do its trends."], "members": [{"member": "Mo(iPrCp)2", "note": "It's within the check.", "ωB97M-V": 5.62, "PBE0-D3(BJ)": 5.55, "r²SCAN-D4": 5.61, "B2GP-PLYP-D3(BJ)": 5.67}, {"member": "Mo(iPrCp)H", "note": "The quintet of Mo(iPrCp)H lies too close to its triplet to be sure of its spin. The doublet of Mo(iPrCp)H⁺ lies too close to its quartet to be sure of its spin.", "ωB97M-V": 6.06, "PBE0-D3(BJ)": 6.0, "r²SCAN-D4": 6.0, "B2GP-PLYP-D3(BJ)": 6.11}, {"member": "MoH2", "note": "MoH2⁺ has 1 new H–H contact at a bonding distance (0.77 Å). So this value isn't comparable with an intact ion's.", "ωB97M-V": 7.0, "PBE0-D3(BJ)": 7.12, "r²SCAN-D4": 7.32, "B2GP-PLYP-D3(BJ)": 6.96, "CCSD(T)": 7.01}], "agreement": {"margin": 0.05, "all methods": {"on_each_member's_sign": {"agree": 3, "disagree": 0}, "on_each_pair's_order": {"agree": 3, "disagree": 0}}, "PBE0-D3(BJ) against ωB97M-V": {"on_each_member's_sign": {"agree": 3, "disagree": 0}, "on_each_pair's_order": {"agree": 3, "disagree": 0}, "mean_difference": -0.00333, "mean_absolute_difference_as_percent_of_the_mean_size": 1.3, "mean_absolute_difference_in_changes_between_members_as_percent_of_their_mean_size": 13.8}, "r²SCAN-D4 against ωB97M-V": {"on_each_member's_sign": {"agree": 3, "disagree": 0}, "on_each_pair's_order": {"agree": 3, "disagree": 0}, "mean_difference": 0.0833, "mean_absolute_difference_as_percent_of_the_mean_size": 2.1, "mean_absolute_difference_in_changes_between_members_as_percent_of_their_mean_size": 27.5}, "B2GP-PLYP-D3(BJ) against ωB97M-V": {"on_each_member's_sign": {"agree": 3, "disagree": 0}, "on_each_pair's_order": {"agree": 3, "disagree": 0}, "mean_difference": 0.02, "mean_absolute_difference_as_percent_of_the_mean_size": 0.7, "mean_absolute_difference_in_changes_between_members_as_percent_of_their_mean_size": 6.5}}}, {"quantity": "the adiabatic electron affinity, in eV", "methods_and_checks": ["Single points in PySCF, in a triple-zeta basis with diffuse functions (quadruple zeta for CCSD(T)), on ωB97X-D3(BJ) structures, with a shared spin–orbit shift and, unless the value is vertical, zero-point energy. A member may never have been made. Each ion has the lowest form that any start reached. Other isomers weren't searched for, and may lie lower. The check that follows covers only the members that are marked as within it. On 36 measured adiabatic electron affinities of transition metals' compounds (mostly oxides and carbonyls, with only two halides), ωB97M-V is off by a mean of 0.20 eV (9.8%), which passes the limit of 12% that was set beforehand, as do its trends."], "members": [{"member": "Mo(iPrCp)2", "note": "It's within the check.", "ωB97M-V": 0.51, "PBE0-D3(BJ)": 0.53, "r²SCAN-D4": 0.56, "B2GP-PLYP-D3(BJ)": 0.8}, {"member": "Mo(iPrCp)H", "note": "The methods disagree on the spin of Mo(iPrCp)H⁻: the doublet is lower in B2GP-PLYP-D3(BJ), by up to 0.04 eV. The relaxed Mo(iPrCp)H⁻ is taken as the sextet in every method. The quintet of Mo(iPrCp)H lies too close to its triplet to be sure of its spin.", "ωB97M-V": 0.83, "PBE0-D3(BJ)": 0.84, "r²SCAN-D4": 0.97, "B2GP-PLYP-D3(BJ)": 0.68}, {"member": "MoH2", "ωB97M-V": 1.02, "PBE0-D3(BJ)": 0.99, "r²SCAN-D4": 0.97, "B2GP-PLYP-D3(BJ)": 0.93, "CCSD(T)": 1.07}], "agreement": {"margin": 0.05, "all methods": {"on_each_member's_sign": {"agree": 3, "disagree": 0}, "on_each_pair's_order": {"agree": 1, "disagree": 1, "too_close_to_tell": 1}}, "PBE0-D3(BJ) against ωB97M-V": {"on_each_member's_sign": {"agree": 3, "disagree": 0}, "on_each_pair's_order": {"agree": 3, "disagree": 0}, "mean_difference": 0.0, "mean_absolute_difference_as_percent_of_the_mean_size": 2.5, "mean_absolute_difference_in_changes_between_members_as_percent_of_their_mean_size": 9.8}, "r²SCAN-D4 against ωB97M-V": {"on_each_member's_sign": {"agree": 3, "disagree": 0}, "on_each_pair's_order": {"agree": 2, "disagree": 0, "too_close_to_tell": 1}, "mean_difference": 0.0467, "mean_absolute_difference_as_percent_of_the_mean_size": 10.2, "mean_absolute_difference_in_changes_between_members_as_percent_of_their_mean_size": 37.3}, "B2GP-PLYP-D3(BJ) against ωB97M-V": {"on_each_member's_sign": {"agree": 3, "disagree": 0}, "on_each_pair's_order": {"agree": 2, "disagree": 1}, "mean_difference": 0.0167, "mean_absolute_difference_as_percent_of_the_mean_size": 22.5, "mean_absolute_difference_in_changes_between_members_as_percent_of_their_mean_size": 86.3}}}, {"quantity": "the peak of the total cross section for ionisation by electrons, in Å²", "methods_and_checks": ["The binary-encounter-Bethe (BEB) model, on PySCF's Hartree–Fock orbitals with its threshold moved to DFT's ionisation energy, or on G₀W₀'s levels from ωB97X-D3(BJ). Both have core potentials beyond Ne. On 1 measured peak cross section of a transition metal's compound, BEB on Hartree–Fock's levels is off by 0.30 Å² (2.0%), but that is too few to judge."], "members": [{"member": "Mo(iPrCp)2", "BEB on Hartree–Fock's levels": 42.8, "BEB on G₀W₀'s levels": 50.3}, {"member": "Mo(iPrCp)H", "note": "The quintet of Mo(iPrCp)H lies too close to its triplet to be sure of its spin.", "BEB on Hartree–Fock's levels": 24.2, "BEB on G₀W₀'s levels": 28.3}, {"member": "MoH2", "BEB on Hartree–Fock's levels": 6.77, "BEB on G₀W₀'s levels": 7.75}], "agreement": {"BEB on G₀W₀'s levels against BEB on Hartree–Fock's levels": {"on_each_member's_sign": {"agree": 3, "disagree": 0}, "on_each_pair's_order": {"agree": 3, "disagree": 0}, "mean_difference": 4.19, "mean_absolute_difference_as_percent_of_the_mean_size": 17.1, "mean_absolute_difference_in_changes_between_members_as_percent_of_their_mean_size": 18.1}}}, {"quantity": "the mean static electronic polarisability, in Å³", "methods_and_checks": ["ωB97M-V without its VV10 term, in PySCF, with all electrons in x2c-TZVPPall and diffuse functions. The polarisability is the electronic part alone, from the dipole in small static fields. The check that follows covers only the members that are marked as within it. On 16 measured polarisabilities (of hydrides, halides, three metallocenes and OsO4), ωB97M-V is off by a mean of 0.31 Å³ (3.6%), which passes the limit of 6% that was set beforehand, as do its trends."], "members": [{"member": "Mo(iPrCp)2", "ωB97M-V": 31.5}, {"member": "Mo(iPrCp)H", "note": "The quintet of Mo(iPrCp)H lies too close to its triplet to be sure of its spin.", "ωB97M-V": 19.8}, {"member": "MoH2", "ωB97M-V": 8.4}]}]}